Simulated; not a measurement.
{"material": "TiPt₃ on AlGaAs₂(110)", "family": "metallic compounds on III–V and II–VI semiconductors", "design": {"semiconductor": "AlGaAs2", "face": "(110)", "contact": "TiPt3"}, "name": "TiPt₃ on AlGaAs₂(110)", "semiconductor": "AlGaAs2", "semiconductor_face": "(110)", "contact": "TiPt3", "contact_structure": "relaxed from COD 1539263", "contact_space_group": "Pm-3m", "spin": "none, so any magnetic order is left out", "terminating_element": null, "segregated_element": null, "method": "Periodic cells of alternating semiconductor and contact, each with two interfaces and its own orientation of the contact, which takes the strain. The learned potential PET-MAD chose each cell's endings and arrangement. Our DFT code then relaxed all but the semiconductor's middle in r²SCAN (PAW, 480 eV). A barrier joins r²SCAN's Fermi level to the bulk's HSE06 band edges through the electrostatic potential in that middle, with spin–orbit coupling in the valence edge. It and the interface energy are means of the cell's two interfaces. The interface energy is against the bulk semiconductor and the strained contact, whose strain energy is the learned potential's, at the chemical potentials given, which are in the middle of any range that is left free, and against the pure element for any added atoms. That with no reservoir has each cell at the potentials that favour it least, of those that the two crystals allow with the difference between the two mixed elements held as given. A relaxation has settled once its forces are under 0.12 eV/Å and the next step promises under 0.03 eV, or once they are under 0.35 eV/Å and two steps have gained under 0.03 eV.", "check_against_measurements": {"summary": "This method failed its comparison with measurements on such contacts. Against 47 published barriers of cleanly laid contacts on III–V crystals, nearly all pure metals and two on an antimony-covered face, it was 0.30 eV off (root mean square), and 0.19 eV too low on average. The difference between two contacts on one crystal was 0.22 eV off, which is worse than the 0.17 eV of predicting none, though the difference between two semiconductors under one metal did beat that. These compounds, the ordered alloys and interface energies are unchecked. So these values are this method's, and aren't known to be a real contact's.", "properties": {}}, "notes": ["arsenic's chemical potential is against its layers as r²SCAN relaxed them, which lie much further apart than in grey arsenic", "every interface is clean and at 0 K; the search lets the outer 3 to 4 Å of each crystal mix, which for a reactive metal can take up most or all of the contact, as that may be only 11 Å thick", "the search is short and can miss the lowest arrangement, and the barriers have no image lowering or band bending", "the k-mesh is shifted to leave out the zone's centre, so states at a band's very edge aren't sampled; a negative barrier means that the Fermi level lies in the band, and its size is rough", "VASP supplied the band edges' small steps from the k-mesh to the true extrema, and the spin–orbit shift", "the two mixed elements' chemical potentials differ as the energies of formation of AlAs and GaAs do, or as nearly as the contact allows", "AlGaAs₂ is an ordered crystal, which stands for the alloy with equal parts", "a parent compound's calculated gap is 0.2 to 0.4 eV too narrow, so this crystal's is probably narrower than the real alloy's"], "caution": "Some of these results are doubtful; see the notes after them.", "electron_barrier_eV": 0.74, "hole_barrier_eV": 1.0, "hse06_band_gap_eV": 1.74, "interface_energy_J_per_m2": 0.68, "interface_energy_with_no_reservoir_J_per_m2": 1.26, "values_are": "means over the cells", "cells_without_a_result": 0, "barrier_standard_error_eV": 0.07, "barrier_standard_error_is": "from the difference between a cell's two interfaces", "chemical_potentials_against_the_elements_eV": {"Al": -0.79, "Ga": -0.45, "As": -0.45, "Ti": -1.84, "Pt": -0.61}, "cells": [{"contact_face": "(110)", "contact_strains_percent": [2.4, 2.2], "area_angstrom2": 45.5, "formula": "Al15As26Ga12Pt34Ti10", "electron_barrier_eV": 0.74, "hole_barrier_eV": 0.99, "interface_energy_J_per_m2": 0.62, "k_mesh": [4, 4, 1], "largest_force_eV_per_angstrom": 0.066, "relaxation_settled": true, "thickest_mixed_layer_angstrom": 1.2, "contact_atoms": 44, "contact_atoms_over_3.6_angstrom_from_the_semiconductors": 26, "structure_from_the_learned_potential": {"lattice_angstrom": [[4.015, 5.667, 0.0], [-4.015, 5.667, 0.0], [-0.041, 0.186, 41.293]], "species": ["Pt", "Pt", "Pt", "Pt", "Ti", "Ti", "Pt", "Pt", "Al", "Pt", "Pt", "Pt", "Pt", "Al", "Al", "As", "As", "As", "As", "Ga", "Ga", "Al", "Al", "As", "As", "Ga", "As", "Ga", "As", "Al", "Al", "As", "As", "Ga", "As", "Ga", "As", "Al", "Al", "As", "As", "Ga", "As", "Ga", "As", "Al", "Al", "As", "As", "Ga", "As", "Ga", "As", "As", "As", "Al", "Al", "Ga", "Ga", "As", "As", "As", "As", "Al", "Al", "Pt", "Pt", "Pt", "Pt", "Ti", "Ti", "Pt", "Pt", "Pt", "Pt", "Pt", "Pt", "Pt", "Pt", "Ti", "Ti", "Pt", "Pt", "Pt", "Pt", "Pt", "Pt", "Ti", "Ti", "Pt", "Pt", "Pt", "Pt", "Pt", "Pt", "Ti", "Ti"], "cartesian_positions_angstrom": [[0.068, 3.006, -16.596], [0.036, 11.518, -16.581], [0.026, 8.69, -16.539], [0.052, 5.755, -16.504], [2.122, 4.376, -15.332], [-2.08, 4.406, -15.257], [2.052, 7.276, -15.258], [-1.962, 7.234, -15.216], [0.036, 6.136, -14.004], [-0.092, 3.074, -13.845], [-3.87, 5.936, -13.79], [0.015, 8.602, -13.672], [1.9, 4.767, -12.896], [2.153, 7.443, -12.611], [-2.145, 7.703, -12.588], [-0.66, 4.691, -12.084], [0.717, 10.154, -11.959], [2.028, 7.05, -10.134], [-2.017, 7.191, -10.105], [-0.032, 5.714, -9.912], [0.045, 11.361, -9.872], [2.017, 8.458, -8.069], [-2.015, 8.513, -8.04], [-0.015, 4.223, -8.004], [0.018, 9.864, -7.98], [4.015, 5.667, -6.022], [-2.007, 7.089, -6.022], [0.0, 5.667, -6.022], [2.007, 7.089, -6.022], [2.007, 2.833, -4.015], [2.007, 8.5, -4.015], [0.0, 9.911, -4.015], [0.0, 4.245, -4.015], [4.015, 5.667, -2.007], [-2.007, 7.089, -2.007], [0.0, 5.667, -2.007], [2.007, 7.089, -2.007], [-2.007, 8.5, 0.0], [2.007, 8.5, 0.0], [0.0, 9.911, 0.0], [0.0, 4.245, 0.0], [4.015, 5.667, 2.007], [-2.007, 7.089, 2.007], [0.0, 5.667, 2.007], [2.007, 7.089, 2.007], [-2.007, 8.5, 4.015], [2.007, 8.5, 4.015], [0.0, 9.911, 4.015], [0.0, 4.245, 4.015], [4.015, 5.667, 6.022], [-2.007, 7.089, 6.022], [0.0, 5.667, 6.022], [2.007, 7.089, 6.022], [-0.028, 9.88, 7.987], [0.023, 4.214, 7.989], [2.005, 8.53, 8.03], [-2.01, 8.444, 8.085], [-0.056, 11.399, 9.871], [0.054, 5.731, 9.874], [2.006, 7.234, 10.105], [-2.008, 7.029, 10.163], [-0.733, 10.264, 11.972], [0.733, 4.595, 11.972], [2.005, 7.645, 12.625], [-2.009, 7.288, 12.675], [-0.004, 8.798, 13.728], [-0.009, 3.133, 13.728], [0.014, 6.029, 13.778], [-0.02, 0.363, 13.778], [-2.009, 4.62, 15.025], [2.006, 4.623, 15.158], [2.004, 7.463, 15.22], [-2.01, 7.423, 15.227], [-0.012, 8.877, 16.5], [0.006, 3.21, 16.497], [-0.014, 0.349, 16.52], [0.006, 6.016, 16.521], [-2.011, 4.608, 17.843], [2.004, 4.608, 17.856], [2.004, 7.438, 17.874], [-2.012, 7.446, 17.882], [-0.006, 3.197, 19.24], [-0.004, 8.865, 19.25], [-0.002, 0.355, 19.25], [-0.006, 6.022, 19.254], [2.002, 7.444, 20.61], [-2.009, 7.447, 20.615], [2.005, 4.609, 20.598], [-2.013, 4.609, 20.585], [0.004, 0.364, 21.971], [-0.014, 6.035, 21.99], [0.007, 8.848, 21.996], [-0.014, 3.2, 21.97], [2.01, 4.622, 23.304], [-2.012, 4.613, 23.376], [-2.025, 7.442, 23.336], [2.013, 7.438, 23.323]]}, "structure_relaxed_in_r2scan": {"lattice_angstrom": [[4.015, 5.667, 0.0], [-4.015, 5.667, 0.0], [-0.049, 0.173, 41.276]], "species": ["Pt", "Pt", "Pt", "Pt", "Ti", "Ti", "Pt", "Pt", "Al", "Pt", "Pt", "Pt", "Pt", "Al", "Al", "As", "As", "As", "As", "Ga", "Ga", "Al", "Al", "As", "As", "Ga", "As", "Ga", "As", "Al", "Al", "As", "As", "Ga", "As", "Ga", "As", "Al", "Al", "As", "As", "Ga", "As", "Ga", "As", "Al", "Al", "As", "As", "Ga", "As", "Ga", "As", "As", "As", "Al", "Al", "Ga", "Ga", "As", "As", "As", "As", "Al", "Al", "Pt", "Pt", "Pt", "Pt", "Ti", "Ti", "Pt", "Pt", "Pt", "Pt", "Pt", "Pt", "Pt", "Pt", "Ti", "Ti", "Pt", "Pt", "Pt", "Pt", "Pt", "Pt", "Ti", "Ti", "Pt", "Pt", "Pt", "Pt", "Pt", "Pt", "Ti", "Ti"], "cartesian_positions_angstrom": [[0.061, 3.046, -16.577], [0.046, 11.523, -16.559], [0.024, 8.705, -16.552], [0.064, 5.801, -16.524], [2.104, 4.402, -15.311], [-2.058, 4.411, -15.248], [2.058, 7.289, -15.263], [-1.975, 7.251, -15.204], [0.046, 6.161, -14.023], [-0.101, 3.043, -13.808], [-3.88, 5.895, -13.764], [-0.01, 8.607, -13.657], [1.877, 4.765, -12.859], [2.135, 7.411, -12.621], [-2.136, 7.702, -12.588], [-0.684, 4.738, -12.122], [0.74, 10.106, -11.928], [2.024, 7.045, -10.126], [-2.025, 7.185, -10.084], [-0.039, 5.714, -9.926], [0.037, 11.354, -9.875], [2.016, 8.458, -8.074], [-2.018, 8.518, -8.036], [-0.016, 4.231, -7.999], [0.016, 9.869, -7.97], [4.015, 5.667, -6.022], [-2.007, 7.089, -6.022], [0.0, 5.667, -6.022], [2.007, 7.089, -6.022], [2.007, 2.833, -4.015], [2.007, 8.5, -4.015], [0.0, 9.911, -4.015], [0.0, 4.245, -4.015], [4.015, 5.667, -2.007], [-2.007, 7.089, -2.007], [0.0, 5.667, -2.007], [2.007, 7.089, -2.007], [-2.007, 8.5, 0.0], [2.007, 8.5, 0.0], [0.0, 9.911, 0.0], [0.0, 4.245, 0.0], [4.015, 5.667, 2.007], [-2.007, 7.089, 2.007], [0.0, 5.667, 2.007], [2.007, 7.089, 2.007], [-2.007, 8.5, 4.015], [2.007, 8.5, 4.015], [0.0, 9.911, 4.015], [0.0, 4.245, 4.015], [4.015, 5.667, 6.022], [-2.007, 7.089, 6.022], [0.0, 5.667, 6.022], [2.007, 7.089, 6.022], [-0.028, 9.887, 7.982], [0.025, 4.22, 7.982], [2.006, 8.537, 8.029], [-2.009, 8.442, 8.094], [-0.062, 11.4, 9.876], [0.055, 5.733, 9.876], [2.004, 7.236, 10.084], [-2.011, 7.023, 10.16], [-0.744, 10.25, 11.961], [0.733, 4.583, 11.961], [2.002, 7.663, 12.622], [-2.013, 7.27, 12.684], [0.015, 8.803, 13.718], [-0.027, 3.138, 13.719], [-0.008, 6.015, 13.766], [-0.002, 0.35, 13.765], [-2.014, 4.617, 15.044], [2.003, 4.618, 15.178], [2.001, 7.453, 15.212], [-2.013, 7.425, 15.228], [-0.014, 8.872, 16.505], [0.001, 3.204, 16.504], [-0.021, 0.36, 16.524], [0.009, 6.026, 16.524], [-2.013, 4.612, 17.847], [2.001, 4.606, 17.851], [2.002, 7.447, 17.855], [-2.014, 7.447, 17.862], [-0.007, 3.196, 19.245], [-0.005, 8.865, 19.247], [-0.004, 0.36, 19.254], [-0.009, 6.025, 19.254], [1.998, 7.443, 20.61], [-2.011, 7.45, 20.616], [2.002, 4.612, 20.598], [-2.016, 4.608, 20.576], [0.002, 0.371, 21.972], [-0.016, 6.041, 21.984], [0.003, 8.857, 21.973], [-0.015, 3.199, 21.966], [2.007, 4.608, 23.309], [-2.013, 4.616, 23.38], [-2.02, 7.45, 23.341], [2.004, 7.444, 23.335]]}}, {"contact_face": "(100)", "contact_strains_percent": [2.2, -3.5], "area_angstrom2": 91.0, "formula": "Al28As52Ga24Pt65Ti18", "electron_barrier_eV": 0.62, "hole_barrier_eV": 1.12, "interface_energy_J_per_m2": 0.55, "rough_electron_barriers_at_the_semiconductors_upper_and_lower_faces_from_the_field_in_its_middle_eV": [0.4, 0.84], "k_mesh": [6, 2, 1], "largest_force_eV_per_angstrom": 0.073, "relaxation_settled": true, "thickest_mixed_layer_angstrom": 0.1, "contact_atoms": 83, "contact_atoms_over_3.6_angstrom_from_the_semiconductors": 46, "structure_from_the_learned_potential": {"lattice_angstrom": [[0.0, 5.667, 0.0], [-16.059, 0.0, 0.0], [-4.28, -0.05, 39.856]], "species": ["Pt", "Ti", "Pt", "Pt", "Ti", "Pt", "Pt", "Pt", "Ti", "Ti", "Ti", "Ti", "Pt", "Pt", "Pt", "Pt", "Pt", "Pt", "Pt", "Pt", "Pt", "Pt", "Pt", "Al", "As", "Al", "Al", "Al", "As", "As", "As", "As", "As", "As", "Ga", "As", "Ga", "Ga", "Ga", "Al", "Al", "Al", "Al", "As", "As", "As", "As", "Ga", "As", "Ga", "As", "Ga", "As", "Ga", "As", "Al", "Al", "Al", "Al", "As", "As", "As", "As", "Ga", "As", "Ga", "As", "Ga", "As", "Ga", "As", "Al", "Al", "Al", "Al", "As", "As", "As", "As", "Ga", "As", "Ga", "As", "Ga", "As", "Ga", "As", "Al", "Al", "Al", "Al", "As", "As", "As", "As", "Ga", "As", "Ga", "As", "Ga", "As", "Ga", "As", "As", "As", "Al", "As", "As", "Al", "Al", "Al", "Ga", "Ga", "As", "Ga", "Ga", "As", "As", "As", "As", "As", "Al", "Al", "Al", "As", "As", "Al", "Pt", "Pt", "Pt", "Pt", "Pt", "Pt", "Pt", "Pt", "Pt", "Pt", "Pt", "Pt", "Ti", "Pt", "Ti", "Ti", "Ti", "Ti", "Pt", "Pt", "Ti", "Pt", "Pt", "Pt", "Pt", "Pt", "Pt", "Pt", "Pt", "Pt", "Pt", "Pt", "Pt", "Pt", "Pt", "Pt", "Pt", "Pt", "Pt", "Pt", "Pt", "Pt", "Ti", "Ti", "Ti", "Ti", "Ti", "Ti", "Pt", "Pt", "Pt", "Pt", "Pt", "Pt", "Pt", "Pt", "Pt", "Pt", "Pt", "Pt"], "cartesian_positions_angstrom": [[-0.389, 4.748, -16.038], [-8.438, 4.634, -16.026], [-11.013, 4.896, -15.985], [-13.775, 1.955, -15.964], [-11.158, 2.08, -15.978], [-8.501, 1.824, -15.974], [-3.136, 1.901, -15.918], [-5.756, 4.725, -15.918], [-3.09, 4.731, -15.913], [-0.407, 1.93, -15.896], [-13.752, 4.784, -15.881], [-5.791, 1.87, -15.854], [-1.712, 0.477, -14.031], [-9.824, 3.269, -14.043], [-15.072, 0.516, -14.012], [-1.726, 3.345, -14.001], [-12.304, 0.611, -13.995], [-7.212, 3.206, -13.984], [-15.112, 3.35, -13.974], [-12.452, 3.424, -13.952], [-7.319, 0.363, -13.949], [-4.433, 3.257, -13.825], [-4.441, 0.453, -13.798], [-9.749, 0.688, -13.86], [-0.334, 4.782, -12.451], [-13.763, 1.945, -12.436], [-2.859, 1.897, -12.392], [-6.004, 1.831, -12.353], [-11.154, 4.736, -12.347], [-7.234, 4.609, -11.94], [-4.778, 4.654, -11.857], [-9.974, 1.621, -10.291], [-2.086, 1.457, -10.086], [-13.977, 1.327, -10.095], [-0.037, 5.696, -10.077], [-6.035, 1.513, -9.922], [-11.809, 5.704, -9.99], [-8.107, 5.802, -9.857], [-4.066, 5.733, -9.745], [-10.04, 2.736, -8.099], [-14.024, 2.813, -8.086], [-1.993, 2.829, -8.033], [-6.071, 2.915, -7.953], [-16.053, 4.234, -8.094], [-12.012, 4.207, -8.056], [-8.089, 4.242, -7.992], [-4.006, 4.189, -7.929], [-12.044, 0.0, -6.022], [-14.051, 1.422, -6.022], [-8.029, 0.0, -6.022], [-10.037, 1.422, -6.022], [-4.015, 0.0, -6.022], [-6.022, 1.422, -6.022], [0.0, 0.0, -6.022], [-2.007, 1.422, -6.022], [-14.051, 2.833, -4.015], [-10.037, 2.833, -4.015], [-6.022, 2.833, -4.015], [-2.007, 2.833, -4.015], [-12.044, 4.245, -4.015], [-8.029, 4.245, -4.015], [-4.015, 4.245, -4.015], [0.0, 4.245, -4.015], [-12.044, 0.0, -2.007], [-14.051, 1.422, -2.007], [-8.029, 0.0, -2.007], [-10.037, 1.422, -2.007], [-4.015, 0.0, -2.007], [-6.022, 1.422, -2.007], [0.0, 0.0, -2.007], [-2.007, 1.422, -2.007], [-14.051, 2.833, 0.0], [-10.037, 2.833, 0.0], [-6.022, 2.833, 0.0], [-2.007, 2.833, 0.0], [-12.044, 4.245, 0.0], [-8.029, 4.245, 0.0], [-4.015, 4.245, 0.0], [0.0, 4.245, 0.0], [-12.044, 0.0, 2.007], [-14.051, 1.422, 2.007], [-8.029, 0.0, 2.007], [-10.037, 1.422, 2.007], [-4.015, 0.0, 2.007], [-6.022, 1.422, 2.007], [0.0, 0.0, 2.007], [-2.007, 1.422, 2.007], [-14.051, 2.833, 4.015], [-10.037, 2.833, 4.015], [-6.022, 2.833, 4.015], [-2.007, 2.833, 4.015], [-12.044, 4.245, 4.015], [-8.029, 4.245, 4.015], [-4.015, 4.245, 4.015], [0.0, 4.245, 4.015], [-12.044, 0.0, 6.022], [-14.051, 1.422, 6.022], [-8.029, 0.0, 6.022], [-10.037, 1.422, 6.022], [-4.015, 0.0, 6.022], [-6.022, 1.422, 6.022], [0.0, 0.0, 6.022], [-2.007, 1.422, 6.022], [-8.006, 4.196, 7.934], [-12.074, 4.198, 7.936], [-10.04, 2.898, 7.934], [-4.029, 4.23, 8.108], [-16.052, 4.231, 8.109], [-14.066, 2.81, 8.044], [-6.014, 2.807, 8.045], [-2.011, 2.801, 8.099], [-8.062, 5.716, 9.768], [-12.01, 5.722, 9.767], [-10.034, 1.506, 9.904], [-15.95, 5.653, 10.13], [-4.13, 5.649, 10.132], [-2.01, 1.319, 10.14], [-13.945, 1.482, 10.138], [-6.131, 1.481, 10.141], [-11.268, 4.601, 11.853], [-8.812, 4.602, 11.856], [-10.04, 1.895, 12.33], [-7.028, 1.882, 12.441], [-13.051, 1.882, 12.438], [-15.49, 4.73, 12.501], [-4.595, 4.729, 12.503], [-2.015, 1.898, 12.5], [-11.432, 0.432, 13.793], [-8.652, 0.43, 13.797], [-8.651, 3.249, 13.921], [-11.433, 3.252, 13.921], [-3.337, 3.302, 14.046], [-0.695, 3.301, 14.043], [-0.697, 0.472, 14.081], [-3.335, 0.472, 14.084], [-14.11, 3.306, 14.086], [-5.977, 3.305, 14.096], [-5.978, 0.428, 14.1], [-14.109, 0.43, 14.094], [-10.041, 1.864, 15.888], [-10.037, 4.724, 15.924], [-2.017, 4.711, 15.993], [-15.41, 1.88, 15.979], [-4.682, 1.876, 15.989], [-12.721, 4.707, 15.984], [-12.694, 1.852, 15.984], [-7.39, 1.852, 15.993], [-7.358, 4.707, 15.996], [-2.019, 1.901, 16.069], [-15.416, 4.703, 16.118], [-4.67, 4.702, 16.131], [-11.369, 0.448, 17.933], [-8.712, 3.286, 17.943], [-0.676, 0.475, 18.02], [-14.039, 3.284, 17.99], [-6.042, 0.466, 18.003], [-3.356, 3.291, 18.046], [-14.041, 0.468, 17.989], [-11.364, 3.291, 17.93], [-3.352, 0.472, 18.035], [-0.675, 3.291, 18.028], [-8.71, 0.45, 17.944], [-6.044, 3.28, 18.01], [-12.676, 1.881, 19.933], [-10.037, 4.701, 19.94], [-2.004, 1.884, 19.982], [-15.39, 4.705, 19.952], [-7.396, 1.864, 19.963], [-4.713, 4.715, 19.978], [-12.705, 4.725, 19.93], [-10.031, 1.848, 19.936], [-2.021, 4.735, 19.965], [-15.394, 1.862, 19.941], [-7.383, 4.704, 19.965], [-4.69, 1.873, 19.982], [-11.371, 0.44, 21.943], [-8.715, 3.271, 21.948], [-0.666, 0.481, 21.93], [-14.046, 3.289, 21.9], [-6.043, 0.464, 21.941], [-3.346, 3.297, 21.913], [-14.04, 0.468, 21.852], [-11.369, 3.274, 21.932], [-3.348, 0.476, 21.924], [-0.665, 3.328, 21.939], [-8.711, 0.436, 21.958], [-6.042, 3.274, 21.938]]}, "structure_relaxed_in_r2scan": {"lattice_angstrom": [[0.0, 5.667, 0.0], [-16.059, 0.0, 0.0], [-4.286, -0.052, 39.784]], "species": ["Pt", "Ti", "Pt", "Pt", "Ti", "Pt", "Pt", "Pt", "Ti", "Ti", "Ti", "Ti", "Pt", "Pt", "Pt", "Pt", "Pt", "Pt", "Pt", "Pt", "Pt", "Pt", "Pt", "Al", "As", "Al", "Al", "Al", "As", "As", "As", "As", "As", "As", "Ga", "As", "Ga", "Ga", "Ga", "Al", "Al", "Al", "Al", "As", "As", "As", "As", "Ga", "As", "Ga", "As", "Ga", "As", "Ga", "As", "Al", "Al", "Al", "Al", "As", "As", "As", "As", "Ga", "As", "Ga", "As", "Ga", "As", "Ga", "As", "Al", "Al", "Al", "Al", "As", "As", "As", "As", "Ga", "As", "Ga", "As", "Ga", "As", "Ga", "As", "Al", "Al", "Al", "Al", "As", "As", "As", "As", "Ga", "As", "Ga", "As", "Ga", "As", "Ga", "As", "As", "As", "Al", "As", "As", "Al", "Al", "Al", "Ga", "Ga", "As", "Ga", "Ga", "As", "As", "As", "As", "As", "Al", "Al", "Al", "As", "As", "Al", "Pt", "Pt", "Pt", "Pt", "Pt", "Pt", "Pt", "Pt", "Pt", "Pt", "Pt", "Pt", "Ti", "Pt", "Ti", "Ti", "Ti", "Ti", "Pt", "Pt", "Ti", "Pt", "Pt", "Pt", "Pt", "Pt", "Pt", "Pt", "Pt", "Pt", "Pt", "Pt", "Pt", "Pt", "Pt", "Pt", "Pt", "Pt", "Pt", "Pt", "Pt", "Pt", "Ti", "Ti", "Ti", "Ti", "Ti", "Ti", "Pt", "Pt", "Pt", "Pt", "Pt", "Pt", "Pt", "Pt", "Pt", "Pt", "Pt", "Pt"], "cartesian_positions_angstrom": [[-0.381, 4.745, -16.008], [-8.412, 4.632, -15.981], [-11.009, 4.897, -15.98], [-13.758, 1.951, -15.942], [-11.131, 2.041, -15.963], [-8.491, 1.816, -15.974], [-3.126, 1.904, -15.903], [-5.748, 4.76, -15.935], [-3.112, 4.738, -15.868], [-0.403, 1.928, -15.861], [-13.749, 4.793, -15.857], [-5.788, 1.86, -15.844], [-1.714, 0.484, -14.041], [-9.809, 3.27, -14.051], [-15.068, 0.515, -14.02], [-1.724, 3.345, -14.024], [-12.3, 0.59, -13.984], [-7.187, 3.221, -14.031], [-15.1, 3.359, -13.995], [-12.435, 3.413, -13.994], [-7.32, 0.356, -13.921], [-4.434, 3.258, -13.822], [-4.443, 0.459, -13.768], [-9.735, 0.673, -13.854], [-0.35, 4.775, -12.477], [-13.768, 1.954, -12.461], [-2.866, 1.905, -12.408], [-6.028, 1.855, -12.35], [-11.18, 4.717, -12.343], [-7.262, 4.558, -11.894], [-4.805, 4.641, -11.832], [-9.988, 1.621, -10.249], [-2.087, 1.456, -10.091], [-13.985, 1.334, -10.102], [-0.041, 5.694, -10.098], [-6.041, 1.514, -9.918], [-11.83, 5.698, -10.003], [-8.103, 5.82, -9.86], [-4.072, 5.75, -9.745], [-10.04, 2.748, -8.092], [-14.025, 2.817, -8.099], [-1.994, 2.831, -8.046], [-6.073, 2.921, -7.963], [-16.052, 4.242, -8.089], [-12.016, 4.218, -8.042], [-8.088, 4.254, -7.983], [-4.007, 4.197, -7.926], [-12.044, 0.0, -6.022], [-14.051, 1.422, -6.022], [-8.029, 0.0, -6.022], [-10.037, 1.422, -6.022], [-4.015, 0.0, -6.022], [-6.022, 1.422, -6.022], [0.0, 0.0, -6.022], [-2.007, 1.422, -6.022], [-14.051, 2.833, -4.015], [-10.037, 2.833, -4.015], [-6.022, 2.833, -4.015], [-2.007, 2.833, -4.015], [-12.044, 4.245, -4.015], [-8.029, 4.245, -4.015], [-4.015, 4.245, -4.015], [0.0, 4.245, -4.015], [-12.044, 0.0, -2.007], [-14.051, 1.422, -2.007], [-8.029, 0.0, -2.007], [-10.037, 1.422, -2.007], [-4.015, 0.0, -2.007], [-6.022, 1.422, -2.007], [0.0, 0.0, -2.007], [-2.007, 1.422, -2.007], [-14.051, 2.833, 0.0], [-10.037, 2.833, 0.0], [-6.022, 2.833, 0.0], [-2.007, 2.833, 0.0], [-12.044, 4.245, 0.0], [-8.029, 4.245, 0.0], [-4.015, 4.245, 0.0], [0.0, 4.245, 0.0], [-12.044, 0.0, 2.007], [-14.051, 1.422, 2.007], [-8.029, 0.0, 2.007], [-10.037, 1.422, 2.007], [-4.015, 0.0, 2.007], [-6.022, 1.422, 2.007], [0.0, 0.0, 2.007], [-2.007, 1.422, 2.007], [-14.051, 2.833, 4.015], [-10.037, 2.833, 4.015], [-6.022, 2.833, 4.015], [-2.007, 2.833, 4.015], [-12.044, 4.245, 4.015], [-8.029, 4.245, 4.015], [-4.015, 4.245, 4.015], [0.0, 4.245, 4.015], [-12.044, 0.0, 6.022], [-14.051, 1.422, 6.022], [-8.029, 0.0, 6.022], [-10.037, 1.422, 6.022], [-4.015, 0.0, 6.022], [-6.022, 1.422, 6.022], [0.0, 0.0, 6.022], [-2.007, 1.422, 6.022], [-8.002, 4.208, 7.933], [-12.075, 4.207, 7.932], [-10.038, 2.908, 7.945], [-4.026, 4.24, 8.11], [-16.054, 4.24, 8.109], [-14.067, 2.808, 8.062], [-6.011, 2.807, 8.063], [-2.011, 2.798, 8.131], [-8.076, 5.738, 9.772], [-12.002, 5.739, 9.77], [-10.039, 1.512, 9.892], [-15.945, 5.647, 10.163], [-4.14, 5.645, 10.166], [-2.013, 1.317, 10.166], [-13.945, 1.483, 10.146], [-6.137, 1.486, 10.151], [-11.253, 4.556, 11.821], [-8.821, 4.552, 11.823], [-10.04, 1.917, 12.323], [-7.059, 1.884, 12.469], [-13.027, 1.884, 12.463], [-15.485, 4.732, 12.538], [-4.61, 4.731, 12.54], [-2.02, 1.9, 12.551], [-11.423, 0.419, 13.767], [-8.664, 0.418, 13.77], [-8.671, 3.24, 13.954], [-11.418, 3.242, 13.943], [-3.342, 3.308, 14.08], [-0.694, 3.308, 14.076], [-0.695, 0.474, 14.105], [-3.34, 0.472, 14.109], [-14.099, 3.306, 14.108], [-5.992, 3.304, 14.118], [-5.993, 0.431, 14.115], [-14.097, 0.433, 14.105], [-10.041, 1.863, 15.889], [-10.04, 4.756, 15.948], [-2.018, 4.714, 15.964], [-15.404, 1.875, 15.951], [-4.692, 1.872, 15.964], [-12.704, 4.696, 15.949], [-12.708, 1.836, 15.978], [-7.376, 1.835, 15.993], [-7.378, 4.697, 15.963], [-2.021, 1.903, 16.051], [-15.412, 4.706, 16.096], [-4.679, 4.701, 16.109], [-11.373, 0.448, 17.93], [-8.715, 3.282, 17.922], [-0.678, 0.476, 17.995], [-14.04, 3.284, 17.958], [-6.043, 0.462, 17.984], [-3.357, 3.292, 18.018], [-14.048, 0.471, 17.968], [-11.367, 3.285, 17.906], [-3.357, 0.474, 18.007], [-0.678, 3.292, 17.998], [-8.712, 0.449, 17.941], [-6.047, 3.28, 17.983], [-12.687, 1.887, 19.897], [-10.044, 4.693, 19.908], [-2.007, 1.887, 19.946], [-15.395, 4.701, 19.916], [-7.387, 1.87, 19.932], [-4.712, 4.715, 19.949], [-12.708, 4.712, 19.897], [-10.03, 1.853, 19.909], [-2.025, 4.725, 19.931], [-15.389, 1.874, 19.911], [-7.379, 4.7, 19.941], [-4.699, 1.875, 19.951], [-11.373, 0.451, 21.875], [-8.718, 3.268, 21.898], [-0.67, 0.48, 21.876], [-14.05, 3.289, 21.868], [-6.043, 0.464, 21.909], [-3.348, 3.292, 21.872], [-14.044, 0.465, 21.803], [-11.375, 3.276, 21.882], [-3.35, 0.474, 21.89], [-0.667, 3.324, 21.908], [-8.711, 0.44, 21.892], [-6.047, 3.276, 21.903]]}}, {"contact_face": "(100)", "contact_strains_percent": [2.4, -3.7], "area_angstrom2": 91.0, "formula": "Al29As51Ga24Pt65Ti18", "electron_barrier_eV": 0.69, "hole_barrier_eV": 1.04, "interface_energy_J_per_m2": 0.69, "rough_electron_barriers_at_the_semiconductors_upper_and_lower_faces_from_the_field_in_its_middle_eV": [0.56, 0.83], "k_mesh": [4, 2, 1], "largest_force_eV_per_angstrom": 0.094, "relaxation_settled": true, "thickest_mixed_layer_angstrom": 1.9, "contact_atoms": 83, "contact_atoms_over_3.6_angstrom_from_the_semiconductors": 50, "structure_from_the_learned_potential": {"lattice_angstrom": [[8.029, 0.0, 0.0], [0.0, 11.333, 0.0], [1.95, 1.005, 39.661]], "species": ["Pt", "Pt", "Pt", "Pt", "Pt", "Pt", "Ti", "Ti", "Ti", "Ti", "Ti", "Ti", "Pt", "Pt", "Pt", "Pt", "Pt", "Pt", "Pt", "Pt", "Pt", "Pt", "Pt", "Pt", "As", "As", "Al", "Al", "Al", "Al", "Al", "As", "Ga", "As", "As", "As", "As", "Ga", "Ga", "Ga", "Al", "Al", "Al", "Al", "As", "As", "As", "As", "Ga", "As", "Ga", "As", "Ga", "As", "Ga", "As", "Al", "Al", "Al", "Al", "As", "As", "As", "As", "Ga", "As", "Ga", "As", "Ga", "As", "Ga", "As", "Al", "Al", "Al", "Al", "As", "As", "As", "As", "Ga", "As", "Ga", "As", "Ga", "As", "Ga", "As", "Al", "Al", "Al", "Al", "As", "As", "As", "As", "Ga", "As", "Ga", "As", "Ga", "As", "Ga", "As", "As", "As", "As", "As", "Al", "Al", "Al", "Al", "Ga", "As", "As", "Ga", "Ga", "Ga", "As", "As", "Pt", "As", "As", "Al", "Al", "As", "Al", "As", "Pt", "Pt", "Pt", "Pt", "Pt", "Al", "Pt", "Pt", "Pt", "Pt", "Pt", "Pt", "Pt", "Pt", "Ti", "Pt", "Ti", "Ti", "Ti", "Pt", "Pt", "Ti", "Ti", "Pt", "Pt", "Pt", "Pt", "Pt", "Pt", "Pt", "Pt", "Pt", "Pt", "Pt", "Pt", "Ti", "Ti", "Ti", "Ti", "Ti", "Ti", "Pt", "Pt", "Pt", "Pt", "Pt", "Pt", "Pt", "Pt", "Pt", "Pt", "Pt", "Pt", "Pt", "Pt", "Pt", "Pt", "Pt", "Pt"], "cartesian_positions_angstrom": [[6.07, 4.652, -16.119], [2.044, 4.656, -16.122], [6.056, 0.821, -16.011], [2.062, 0.834, -16.006], [2.09, 8.46, -15.996], [6.026, 8.474, -16.001], [4.065, 2.765, -16.007], [0.054, 10.323, -15.983], [4.063, 6.54, -15.985], [0.044, 6.516, -15.945], [0.046, 2.756, -15.934], [4.05, 10.301, -15.826], [6.068, 2.806, -14.119], [0.044, 8.334, -14.092], [2.063, 2.814, -14.11], [6.058, 6.491, -14.085], [4.07, 4.642, -14.127], [2.067, 6.485, -14.074], [0.046, 0.929, -13.988], [0.05, 4.649, -14.013], [4.059, 0.926, -13.939], [4.058, 8.371, -13.858], [2.029, 10.326, -13.772], [6.086, 10.327, -13.763], [5.991, 4.63, -12.462], [2.199, 4.635, -12.441], [6.08, 1.14, -12.4], [2.033, 1.139, -12.4], [1.979, 8.211, -12.363], [6.127, 8.21, -12.364], [4.056, 10.302, -12.299], [0.036, 10.145, -12.01], [3.987, 5.53, -10.338], [5.938, 7.203, -10.113], [2.072, 7.213, -10.101], [6.001, 1.316, -9.975], [2.074, 1.314, -9.974], [4.038, 11.108, -9.975], [0.021, 11.352, -9.793], [8.019, 6.028, -9.766], [5.988, 2.862, -8.058], [2.054, 2.861, -8.057], [5.999, 8.485, -8.01], [2.032, 8.492, -8.002], [4.019, 4.305, -8.129], [0.004, 4.256, -8.096], [8.03, 9.824, -7.94], [4.018, 9.859, -7.928], [8.029, 0.0, -6.022], [6.022, 7.089, -6.022], [8.029, 5.667, -6.022], [6.022, 1.422, -6.022], [4.015, 0.0, -6.022], [2.007, 7.089, -6.022], [4.015, 5.667, -6.022], [2.007, 1.422, -6.022], [6.022, 8.5, -4.015], [6.022, 2.833, -4.015], [2.007, 8.5, -4.015], [2.007, 2.833, -4.015], [8.029, 9.911, -4.015], [8.029, 4.245, -4.015], [4.015, 9.911, -4.015], [4.015, 4.245, -4.015], [8.029, 0.0, -2.007], [6.022, 7.089, -2.007], [8.029, 5.667, -2.007], [6.022, 1.422, -2.007], [4.015, 0.0, -2.007], [2.007, 7.089, -2.007], [4.015, 5.667, -2.007], [2.007, 1.422, -2.007], [6.022, 8.5, 0.0], [6.022, 2.833, 0.0], [2.007, 8.5, 0.0], [2.007, 2.833, 0.0], [8.029, 9.911, 0.0], [8.029, 4.245, 0.0], [4.015, 9.911, 0.0], [4.015, 4.245, 0.0], [8.029, 0.0, 2.007], [6.022, 7.089, 2.007], [8.029, 5.667, 2.007], [6.022, 1.422, 2.007], [4.015, 0.0, 2.007], [2.007, 7.089, 2.007], [4.015, 5.667, 2.007], [2.007, 1.422, 2.007], [6.022, 8.5, 4.015], [6.022, 2.833, 4.015], [2.007, 8.5, 4.015], [2.007, 2.833, 4.015], [8.029, 9.911, 4.015], [8.029, 4.245, 4.015], [4.015, 9.911, 4.015], [4.015, 4.245, 4.015], [8.029, 0.0, 6.022], [6.022, 7.089, 6.022], [8.029, 5.667, 6.022], [6.022, 1.422, 6.022], [4.015, 0.0, 6.022], [2.007, 7.089, 6.022], [4.015, 5.667, 6.022], [2.007, 1.422, 6.022], [4.011, 4.164, 7.997], [8.026, 4.132, 8.005], [4.011, 9.937, 8.016], [8.026, 9.966, 8.065], [6.011, 8.557, 7.976], [2.011, 8.557, 7.976], [2.029, 2.754, 8.093], [5.994, 2.754, 8.094], [-0.002, 5.762, 9.772], [5.958, 7.047, 9.864], [2.071, 7.047, 9.864], [4.014, 5.53, 9.998], [4.018, 11.276, 10.053], [0.001, 11.348, 10.084], [2.106, 1.578, 10.317], [5.92, 1.584, 10.321], [8.02, 1.683, 11.912], [8.02, 9.54, 12.016], [4.006, 9.69, 12.136], [5.937, 7.574, 12.201], [2.081, 7.576, 12.201], [-0.006, 5.323, 12.252], [4.006, 2.099, 12.268], [4.007, 4.596, 12.325], [8.021, 7.49, 13.622], [5.921, 5.495, 13.66], [2.091, 5.497, 13.661], [6.062, 9.613, 13.722], [1.946, 9.614, 13.724], [8.02, 11.406, 13.791], [4.006, 11.447, 13.806], [4.007, 7.524, 13.768], [6.043, 1.835, 13.85], [1.967, 1.832, 13.852], [-0.008, 3.614, 13.895], [4.004, 2.017, 15.732], [8.016, 9.521, 15.696], [4.004, 5.587, 15.706], [1.958, 3.713, 15.734], [8.02, 5.687, 15.702], [6.032, 7.532, 15.712], [6.051, 3.717, 15.734], [1.978, 7.537, 15.714], [4.001, 9.424, 15.736], [8.018, 1.713, 15.826], [2.127, 11.378, 15.8], [5.881, 11.376, 15.802], [8.02, 7.554, 17.662], [8.021, 3.771, 17.677], [8.018, 11.293, 17.802], [4.004, 7.535, 17.692], [4.005, 3.785, 17.748], [4.006, 11.326, 17.714], [6.009, 9.417, 17.689], [6.017, 5.664, 17.681], [6.007, 1.883, 17.752], [2.0, 9.42, 17.695], [1.995, 5.665, 17.681], [2.004, 1.879, 17.757], [6.004, 7.554, 19.703], [5.99, 3.758, 19.722], [6.041, 11.311, 19.716], [2.001, 7.537, 19.694], [2.015, 3.775, 19.704], [1.964, 11.312, 19.745], [8.017, 9.399, 19.694], [8.016, 5.659, 19.666], [8.017, 1.89, 19.702], [4.005, 9.443, 19.686], [4.005, 5.671, 19.682], [4.005, 1.852, 19.708], [8.017, 7.558, 21.655], [8.012, 3.751, 21.647], [8.034, 11.316, 21.665], [4.004, 7.572, 21.647], [4.009, 3.747, 21.643], [3.987, 11.313, 21.688], [6.013, 9.453, 21.685], [6.011, 5.659, 21.627], [6.012, 1.847, 21.694], [1.995, 9.429, 21.698], [1.996, 5.65, 21.619], [1.997, 1.878, 21.693]]}, "structure_relaxed_in_r2scan": {"lattice_angstrom": [[8.029, 0.0, 0.0], [0.0, 11.333, 0.0], [1.957, 0.999, 39.661]], "species": ["Pt", "Pt", "Pt", "Pt", "Pt", "Pt", "Ti", "Ti", "Ti", "Ti", "Ti", "Ti", "Pt", "Pt", "Pt", "Pt", "Pt", "Pt", "Pt", "Pt", "Pt", "Pt", "Pt", "Pt", "As", "As", "Al", "Al", "Al", "Al", "Al", "As", "Ga", "As", "As", "As", "As", "Ga", "Ga", "Ga", "Al", "Al", "Al", "Al", "As", "As", "As", "As", "Ga", "As", "Ga", "As", "Ga", "As", "Ga", "As", "Al", "Al", "Al", "Al", "As", "As", "As", "As", "Ga", "As", "Ga", "As", "Ga", "As", "Ga", "As", "Al", "Al", "Al", "Al", "As", "As", "As", "As", "Ga", "As", "Ga", "As", "Ga", "As", "Ga", "As", "Al", "Al", "Al", "Al", "As", "As", "As", "As", "Ga", "As", "Ga", "As", "Ga", "As", "Ga", "As", "As", "As", "As", "As", "Al", "Al", "Al", "Al", "Ga", "As", "As", "Ga", "Ga", "Ga", "As", "As", "Pt", "As", "As", "Al", "Al", "As", "Al", "As", "Pt", "Pt", "Pt", "Pt", "Pt", "Al", "Pt", "Pt", "Pt", "Pt", "Pt", "Pt", "Pt", "Pt", "Ti", "Pt", "Ti", "Ti", "Ti", "Pt", "Pt", "Ti", "Ti", "Pt", "Pt", "Pt", "Pt", "Pt", "Pt", "Pt", "Pt", "Pt", "Pt", "Pt", "Pt", "Ti", "Ti", "Ti", "Ti", "Ti", "Ti", "Pt", "Pt", "Pt", "Pt", "Pt", "Pt", "Pt", "Pt", "Pt", "Pt", "Pt", "Pt", "Pt", "Pt", "Pt", "Pt", "Pt", "Pt"], "cartesian_positions_angstrom": [[6.067, 4.661, -16.118], [2.039, 4.664, -16.119], [6.031, 0.836, -16.023], [2.072, 0.843, -16.023], [2.113, 8.457, -16.01], [5.991, 8.468, -16.009], [4.058, 2.78, -15.983], [0.048, 10.324, -15.96], [4.055, 6.533, -15.961], [0.038, 6.552, -15.948], [0.036, 2.73, -15.932], [4.045, 10.315, -15.84], [6.046, 2.809, -14.114], [0.039, 8.341, -14.091], [2.066, 2.813, -14.115], [6.043, 6.501, -14.077], [4.059, 4.652, -14.112], [2.068, 6.496, -14.071], [0.039, 0.938, -13.984], [0.041, 4.654, -14.14], [4.053, 0.916, -13.951], [4.051, 8.39, -13.891], [2.022, 10.33, -13.774], [6.082, 10.331, -13.768], [6.043, 4.633, -12.457], [2.099, 4.632, -12.446], [6.101, 1.144, -12.398], [2.0, 1.145, -12.4], [1.946, 8.223, -12.359], [6.148, 8.222, -12.359], [4.05, 10.302, -12.279], [0.027, 10.118, -11.987], [4.004, 5.492, -10.375], [5.925, 7.205, -10.111], [2.093, 7.203, -10.107], [5.984, 1.323, -9.968], [2.077, 1.32, -9.968], [4.032, 11.09, -9.959], [0.015, 11.374, -9.796], [8.021, 6.007, -9.813], [5.986, 2.873, -8.061], [2.052, 2.872, -8.061], [6.008, 8.482, -8.019], [2.025, 8.483, -8.018], [4.018, 4.314, -8.108], [0.004, 4.264, -8.085], [8.032, 9.837, -7.944], [4.018, 9.849, -7.909], [8.029, 0.0, -6.022], [6.022, 7.089, -6.022], [8.029, 5.667, -6.022], [6.022, 1.422, -6.022], [4.015, 0.0, -6.022], [2.007, 7.089, -6.022], [4.015, 5.667, -6.022], [2.007, 1.422, -6.022], [6.022, 8.5, -4.015], [6.022, 2.833, -4.015], [2.007, 8.5, -4.015], [2.007, 2.833, -4.015], [8.029, 9.911, -4.015], [8.029, 4.245, -4.015], [4.015, 9.911, -4.015], [4.015, 4.245, -4.015], [8.029, 0.0, -2.007], [6.022, 7.089, -2.007], [8.029, 5.667, -2.007], [6.022, 1.422, -2.007], [4.015, 0.0, -2.007], [2.007, 7.089, -2.007], [4.015, 5.667, -2.007], [2.007, 1.422, -2.007], [6.022, 8.5, 0.0], [6.022, 2.833, 0.0], [2.007, 8.5, 0.0], [2.007, 2.833, 0.0], [8.029, 9.911, 0.0], [8.029, 4.245, 0.0], [4.015, 9.911, 0.0], [4.015, 4.245, 0.0], [8.029, 0.0, 2.007], [6.022, 7.089, 2.007], [8.029, 5.667, 2.007], [6.022, 1.422, 2.007], [4.015, 0.0, 2.007], [2.007, 7.089, 2.007], [4.015, 5.667, 2.007], [2.007, 1.422, 2.007], [6.022, 8.5, 4.015], [6.022, 2.833, 4.015], [2.007, 8.5, 4.015], [2.007, 2.833, 4.015], [8.029, 9.911, 4.015], [8.029, 4.245, 4.015], [4.015, 9.911, 4.015], [4.015, 4.245, 4.015], [8.029, 0.0, 6.022], [6.022, 7.089, 6.022], [8.029, 5.667, 6.022], [6.022, 1.422, 6.022], [4.015, 0.0, 6.022], [2.007, 7.089, 6.022], [4.015, 5.667, 6.022], [2.007, 1.422, 6.022], [4.012, 4.159, 7.984], [8.027, 4.123, 8.001], [4.012, 9.941, 8.006], [8.027, 9.998, 8.079], [6.02, 8.571, 7.982], [2.004, 8.571, 7.982], [2.031, 2.731, 8.127], [5.994, 2.731, 8.127], [-0.005, 5.758, 9.771], [5.958, 7.049, 9.845], [2.062, 7.049, 9.846], [4.01, 5.555, 9.968], [4.014, 11.248, 10.073], [-0.003, 11.308, 10.183], [2.126, 1.56, 10.359], [5.894, 1.564, 10.361], [8.02, 1.744, 11.89], [8.02, 9.435, 11.934], [4.007, 9.654, 12.118], [5.982, 7.602, 12.182], [2.033, 7.602, 12.183], [-0.007, 5.323, 12.226], [4.005, 2.164, 12.306], [4.006, 4.652, 12.294], [8.022, 7.465, 13.72], [5.916, 5.502, 13.646], [2.097, 5.502, 13.648], [6.092, 9.634, 13.717], [1.919, 9.635, 13.715], [8.019, 11.415, 13.751], [4.005, 11.426, 13.792], [4.008, 7.554, 13.739], [6.036, 1.858, 13.828], [1.973, 1.857, 13.828], [-0.009, 3.65, 13.912], [4.004, 1.988, 15.724], [8.021, 9.482, 15.7], [4.007, 5.597, 15.68], [1.986, 3.726, 15.721], [8.018, 5.651, 15.751], [6.018, 7.519, 15.703], [6.023, 3.73, 15.72], [1.992, 7.525, 15.703], [4.004, 9.436, 15.714], [8.02, 1.733, 15.806], [2.095, 11.372, 15.775], [5.914, 11.374, 15.775], [8.019, 7.552, 17.681], [8.022, 3.765, 17.699], [8.015, 11.288, 17.752], [4.004, 7.532, 17.675], [4.002, 3.78, 17.718], [4.005, 11.314, 17.694], [6.009, 9.414, 17.675], [6.007, 5.661, 17.681], [6.006, 1.878, 17.736], [1.999, 9.417, 17.682], [2.002, 5.663, 17.676], [2.002, 1.874, 17.738], [6.008, 7.555, 19.704], [6.001, 3.756, 19.715], [6.03, 11.313, 19.708], [1.999, 7.535, 19.704], [2.007, 3.774, 19.704], [1.978, 11.312, 19.725], [8.023, 9.416, 19.682], [8.014, 5.658, 19.674], [8.02, 1.873, 19.686], [4.0, 9.438, 19.67], [4.007, 5.662, 19.678], [4.003, 1.855, 19.69], [8.019, 7.563, 21.641], [8.011, 3.745, 21.637], [8.036, 11.312, 21.664], [4.003, 7.568, 21.631], [4.01, 3.744, 21.634], [3.984, 11.311, 21.676], [6.01, 9.452, 21.66], [6.012, 5.66, 21.627], [6.009, 1.84, 21.672], [1.996, 9.428, 21.689], [1.995, 5.649, 21.619], [1.996, 1.874, 21.675]]}}, {"contact_face": "(110)", "contact_strains_percent": [2.4, 2.2], "area_angstrom2": 68.3, "formula": "Al21As39Ga19Pt52Ti15", "electron_barrier_eV": 0.91, "hole_barrier_eV": 0.83, "interface_energy_J_per_m2": 0.86, "rough_electron_barriers_at_the_semiconductors_upper_and_lower_faces_from_the_field_in_its_middle_eV": [0.8, 1.02], "k_mesh": [4, 4, 1], "largest_force_eV_per_angstrom": 0.038, "relaxation_settled": true, "thickest_mixed_layer_angstrom": 2.0, "contact_atoms": 67, "contact_atoms_over_3.6_angstrom_from_the_semiconductors": 39, "structure_from_the_learned_potential": {"lattice_angstrom": [[4.015, 5.667, 0.0], [-8.029, 5.667, 0.0], [-1.978, 1.648, 41.427]], "species": ["Pt", "Pt", "Pt", "Pt", "Pt", "Pt", "Ti", "Ti", "Pt", "Ti", "Pt", "Pt", "Al", "Pt", "Pt", "Pt", "Pt", "Pt", "Al", "As", "Al", "Pt", "As", "As", "As", "As", "As", "Ga", "Ga", "Ga", "Al", "Al", "Al", "As", "As", "As", "Ga", "As", "Ga", "As", "Ga", "As", "Al", "Al", "Al", "As", "As", "As", "Ga", "As", "Ga", "As", "Ga", "As", "Al", "Al", "Al", "As", "As", "As", "Ga", "As", "Ga", "As", "Ga", "As", "Al", "Al", "Al", "As", "As", "As", "Ga", "As", "Ga", "As", "Ga", "As", "As", "As", "As", "Al", "Al", "Al", "Ga", "Ga", "Ga", "As", "As", "As", "As", "As", "As", "Pt", "Al", "Al", "Ga", "Pt", "Pt", "Pt", "Pt", "Pt", "Pt", "Al", "Ti", "Pt", "Pt", "Pt", "Ti", "Ti", "Pt", "Pt", "Pt", "Pt", "Pt", "Pt", "Pt", "Pt", "Pt", "Ti", "Ti", "Ti", "Pt", "Pt", "Pt", "Pt", "Pt", "Pt", "Pt", "Pt", "Pt", "Ti", "Ti", "Ti", "Pt", "Pt", "Pt", "Pt", "Pt", "Pt", "Pt", "Pt", "Pt", "Ti", "Ti", "Ti"], "cartesian_positions_angstrom": [[2.676, 6.547, -16.587], [-4.017, 8.486, -16.515], [-1.285, 9.426, -16.523], [0.044, 5.676, -16.506], [-2.624, 4.76, -16.485], [-6.733, 7.543, -16.478], [-1.934, 7.095, -15.244], [-3.26, 10.638, -15.08], [-4.783, 6.118, -15.118], [-0.766, 3.515, -14.998], [0.828, 8.054, -15.176], [1.943, 4.201, -15.068], [-6.54, 7.533, -13.938], [2.913, 6.68, -13.916], [-1.241, 9.35, -13.821], [-3.82, 8.39, -13.769], [-0.028, 5.826, -13.753], [-2.674, 4.953, -13.745], [-1.886, 7.245, -12.5], [-4.207, 10.533, -12.442], [-1.924, 2.578, -12.192], [2.078, 3.164, -12.019], [-0.069, 4.251, -11.863], [-3.939, 4.039, -11.808], [-6.024, 7.207, -10.174], [2.01, 7.074, -10.005], [-2.023, 7.053, -10.058], [-3.981, 11.392, -10.042], [-4.078, 5.694, -9.985], [-0.002, 5.682, -9.883], [-2.009, 8.502, -8.054], [-2.017, 2.833, -8.025], [-6.008, 8.481, -8.054], [-4.002, 9.909, -8.071], [-4.03, 4.24, -8.003], [0.007, 4.199, -7.964], [-4.015, 5.667, -6.022], [-2.007, 7.089, -6.022], [4.015, 5.667, -6.022], [-6.022, 7.089, -6.022], [0.0, 5.667, -6.022], [-2.007, 1.422, -6.022], [-2.007, 8.5, -4.015], [2.007, 2.833, -4.015], [-2.007, 2.833, -4.015], [-4.015, 4.245, -4.015], [-4.015, 9.911, -4.015], [0.0, 4.245, -4.015], [-4.015, 5.667, -2.007], [-2.007, 7.089, -2.007], [4.015, 5.667, -2.007], [-6.022, 7.089, -2.007], [0.0, 5.667, -2.007], [-2.007, 1.422, -2.007], [-2.007, 8.5, 0.0], [-6.022, 8.5, 0.0], [-2.007, 2.833, 0.0], [-4.015, 4.245, 0.0], [-4.015, 9.911, 0.0], [0.0, 4.245, 0.0], [-4.015, 5.667, 2.007], [-2.007, 7.089, 2.007], [4.015, 5.667, 2.007], [-6.022, 7.089, 2.007], [0.0, 5.667, 2.007], [-2.007, 1.422, 2.007], [-2.007, 8.5, 4.015], [-6.022, 8.5, 4.015], [-2.007, 2.833, 4.015], [-4.015, 4.245, 4.015], [-4.015, 9.911, 4.015], [0.0, 4.245, 4.015], [-4.015, 5.667, 6.022], [-2.007, 7.089, 6.022], [4.015, 5.667, 6.022], [-6.022, 7.089, 6.022], [0.0, 5.667, 6.022], [-2.007, 1.422, 6.022], [-4.034, 9.839, 7.957], [-4.02, 4.226, 7.986], [0.004, 4.243, 8.035], [-2.009, 8.502, 8.017], [-1.997, 2.847, 8.052], [-6.046, 8.445, 8.097], [-4.011, 11.31, 9.857], [-3.954, 5.731, 9.896], [-0.024, 5.822, 9.903], [-2.034, 7.24, 10.112], [2.069, 7.09, 10.101], [-6.038, 7.068, 10.183], [-3.656, 4.002, 11.752], [-4.288, 9.92, 11.958], [-0.001, 4.714, 12.118], [-3.089, 7.794, 12.362], [2.4, 7.019, 12.568], [-6.125, 7.77, 12.684], [-1.762, 9.942, 12.845], [-2.123, 5.335, 13.148], [1.952, 4.767, 13.669], [-7.52, 5.837, 13.8], [-0.292, 3.022, 13.799], [-3.168, 2.704, 13.981], [-4.582, 6.349, 14.083], [-1.506, 7.49, 14.209], [-4.034, 8.802, 15.139], [0.01, 5.863, 15.297], [-1.322, 9.691, 15.401], [-6.471, 7.776, 15.506], [2.622, 6.821, 15.465], [-2.646, 4.904, 15.55], [2.094, 4.492, 16.619], [-0.588, 3.507, 16.642], [-3.323, 11.059, 16.655], [-2.0, 7.302, 16.698], [0.73, 8.256, 16.709], [-4.608, 6.306, 16.807], [2.744, 6.832, 18.079], [-2.587, 4.945, 18.148], [-3.947, 8.732, 18.065], [0.046, 5.879, 18.038], [-1.311, 9.69, 18.126], [-6.63, 7.775, 18.118], [2.064, 4.471, 19.415], [0.717, 8.237, 19.432], [-4.614, 6.378, 19.5], [-0.585, 3.526, 19.425], [-1.944, 7.31, 19.47], [-3.283, 11.09, 19.435], [0.056, 5.885, 20.812], [-1.289, 9.669, 20.821], [-6.632, 7.784, 20.832], [-2.624, 4.946, 20.869], [-3.959, 8.729, 20.79], [2.732, 6.839, 20.845], [-0.612, 3.514, 22.17], [-1.944, 7.314, 22.189], [-3.294, 11.094, 22.174], [0.749, 8.265, 22.143], [-4.631, 6.352, 22.215], [2.062, 4.477, 22.17], [-2.601, 4.953, 23.57], [-3.965, 8.731, 23.537], [2.738, 6.831, 23.566], [-1.248, 9.664, 23.584], [-6.684, 7.79, 23.588], [0.05, 5.892, 23.639]]}, "structure_relaxed_in_r2scan": {"lattice_angstrom": [[4.015, 5.667, 0.0], [-8.029, 5.667, 0.0], [-2.005, 1.665, 41.385]], "species": ["Pt", "Pt", "Pt", "Pt", "Pt", "Pt", "Ti", "Ti", "Pt", "Ti", "Pt", "Pt", "Al", "Pt", "Pt", "Pt", "Pt", "Pt", "Al", "As", "Al", "Pt", "As", "As", "As", "As", "As", "Ga", "Ga", "Ga", "Al", "Al", "Al", "As", "As", "As", "Ga", "As", "Ga", "As", "Ga", "As", "Al", "Al", "Al", "As", "As", "As", "Ga", "As", "Ga", "As", "Ga", "As", "Al", "Al", "Al", "As", "As", "As", "Ga", "As", "Ga", "As", "Ga", "As", "Al", "Al", "Al", "As", "As", "As", "Ga", "As", "Ga", "As", "Ga", "As", "As", "As", "As", "Al", "Al", "Al", "Ga", "Ga", "Ga", "As", "As", "As", "As", "As", "As", "Pt", "Al", "Al", "Ga", "Pt", "Pt", "Pt", "Pt", "Pt", "Pt", "Al", "Ti", "Pt", "Pt", "Pt", "Ti", "Ti", "Pt", "Pt", "Pt", "Pt", "Pt", "Pt", "Pt", "Pt", "Pt", "Ti", "Ti", "Ti", "Pt", "Pt", "Pt", "Pt", "Pt", "Pt", "Pt", "Pt", "Pt", "Ti", "Ti", "Ti", "Pt", "Pt", "Pt", "Pt", "Pt", "Pt", "Pt", "Pt", "Pt", "Ti", "Ti", "Ti"], "cartesian_positions_angstrom": [[2.719, 6.551, -16.545], [-3.972, 8.478, -16.52], [-1.248, 9.41, -16.503], [0.08, 5.673, -16.49], [-2.594, 4.744, -16.49], [-6.674, 7.512, -16.455], [-1.905, 7.086, -15.208], [-3.226, 10.629, -15.08], [-4.715, 6.096, -15.116], [-0.724, 3.517, -15.007], [0.861, 8.054, -15.116], [1.98, 4.205, -15.071], [-6.447, 7.524, -13.936], [2.934, 6.668, -13.872], [-1.224, 9.37, -13.808], [-3.824, 8.363, -13.754], [0.003, 5.821, -13.715], [-2.647, 4.944, -13.736], [-1.884, 7.237, -12.499], [-4.213, 10.506, -12.455], [-1.919, 2.596, -12.18], [2.076, 3.163, -11.979], [-0.089, 4.255, -11.816], [-3.927, 4.051, -11.788], [-6.061, 7.181, -10.177], [1.984, 7.072, -10.0], [-2.042, 7.081, -10.046], [-4.031, 11.368, -10.04], [-4.082, 5.719, -9.989], [-0.04, 5.695, -9.866], [-2.019, 8.516, -8.044], [-2.023, 2.838, -8.027], [-6.027, 8.48, -8.063], [-4.02, 9.909, -8.056], [-4.037, 4.256, -8.014], [-0.0, 4.21, -7.957], [-4.015, 5.667, -6.022], [-2.007, 7.089, -6.022], [4.015, 5.667, -6.022], [-6.022, 7.089, -6.022], [0.0, 5.667, -6.022], [-2.007, 1.422, -6.022], [-2.007, 8.5, -4.015], [2.007, 2.833, -4.015], [-2.007, 2.833, -4.015], [-4.015, 4.245, -4.015], [-4.015, 9.911, -4.015], [0.0, 4.245, -4.015], [-4.015, 5.667, -2.007], [-2.007, 7.089, -2.007], [4.015, 5.667, -2.007], [-6.022, 7.089, -2.007], [0.0, 5.667, -2.007], [-2.007, 1.422, -2.007], [-2.007, 8.5, 0.0], [-6.022, 8.5, 0.0], [-2.007, 2.833, 0.0], [-4.015, 4.245, 0.0], [-4.015, 9.911, 0.0], [0.0, 4.245, 0.0], [-4.015, 5.667, 2.007], [-2.007, 7.089, 2.007], [4.015, 5.667, 2.007], [-6.022, 7.089, 2.007], [0.0, 5.667, 2.007], [-2.007, 1.422, 2.007], [-2.007, 8.5, 4.015], [-6.022, 8.5, 4.015], [-2.007, 2.833, 4.015], [-4.015, 4.245, 4.015], [-4.015, 9.911, 4.015], [0.0, 4.245, 4.015], [-4.015, 5.667, 6.022], [-2.007, 7.089, 6.022], [4.015, 5.667, 6.022], [-6.022, 7.089, 6.022], [0.0, 5.667, 6.022], [-2.007, 1.422, 6.022], [-4.028, 9.853, 7.958], [-4.024, 4.229, 7.994], [0.014, 4.25, 8.034], [-2.016, 8.498, 8.027], [-1.992, 2.857, 8.048], [-6.037, 8.451, 8.097], [-4.003, 11.306, 9.873], [-3.985, 5.702, 9.954], [-0.012, 5.815, 9.916], [-2.05, 7.191, 10.081], [2.077, 7.089, 10.065], [-6.047, 7.086, 10.183], [-3.753, 3.79, 11.668], [-4.277, 9.93, 11.964], [-0.058, 4.835, 12.188], [-3.132, 7.76, 12.308], [2.392, 7.035, 12.541], [-6.142, 7.771, 12.68], [-1.742, 9.925, 12.843], [-2.272, 5.31, 13.038], [1.952, 4.808, 13.657], [-7.515, 5.793, 13.814], [-0.277, 3.01, 13.738], [-3.171, 2.684, 13.985], [-4.595, 6.354, 14.069], [-1.531, 7.426, 14.19], [-4.059, 8.787, 15.214], [0.092, 5.922, 15.358], [-1.311, 9.676, 15.37], [-6.511, 7.777, 15.497], [2.671, 6.851, 15.433], [-2.657, 4.912, 15.468], [2.099, 4.497, 16.662], [-0.596, 3.545, 16.642], [-3.298, 11.066, 16.67], [-1.984, 7.289, 16.678], [0.742, 8.302, 16.739], [-4.609, 6.304, 16.783], [2.765, 6.85, 18.07], [-2.579, 4.96, 18.123], [-3.944, 8.727, 18.018], [0.056, 5.895, 18.023], [-1.292, 9.677, 18.093], [-6.625, 7.787, 18.084], [2.079, 4.482, 19.421], [0.737, 8.246, 19.443], [-4.604, 6.394, 19.48], [-0.579, 3.531, 19.426], [-1.932, 7.328, 19.446], [-3.267, 11.082, 19.432], [0.066, 5.889, 20.803], [-1.268, 9.675, 20.812], [-6.625, 7.787, 20.818], [-2.61, 4.953, 20.85], [-3.952, 8.731, 20.784], [2.741, 6.84, 20.828], [-0.604, 3.536, 22.163], [-1.936, 7.302, 22.168], [-3.278, 11.1, 22.162], [0.749, 8.262, 22.145], [-4.612, 6.358, 22.184], [2.076, 4.485, 22.149], [-2.596, 4.942, 23.588], [-3.943, 8.735, 23.51], [2.745, 6.839, 23.557], [-1.237, 9.672, 23.592], [-6.657, 7.799, 23.584], [0.06, 5.888, 23.631]]}}], "notes_on_the_results": {"notes": ["in 2 of its 4 cells the two crystals have mixed, so the interface isn't abrupt: the barrier there is that of the mixed layer found, and not of the contact's own crystal and face, and the interface energy includes the heat of that reaction, as far as this thin cell and short search let it go", "the search could add or remove atoms at the chemical potentials given, as if from a reservoir, and the interface energy includes what that gained; had the two crystals been their only source, with pure elements left over or the alloy's proportions shifted, the same cells would give 1.26 J/m², or less if those elements reacted in turn"]}, "run_times": ["structure search with the learned potential PET-MAD, 4 runs (97 to 187 atoms): 662 to 1,090 s each on 16 vCPUs (AMD EPYC).", "r²SCAN relaxation in our DFT code, 4 runs (97 to 187 atoms): 89 to 268 s each on 16 vCPUs (AMD EPYC, Intel Xeon).", "r²SCAN single point in our DFT code (97 atoms): 348 s on 16 vCPUs (AMD EPYC).", "r²SCAN single point in our DFT code, 3 runs (146 to 187 atoms): 144 to 206 s each on 60 vCPUs (AMD EPYC)."]}